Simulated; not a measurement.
{"formula": "Ba4HfN4", "space_group": "P-1", "property": "spin–orbit splittings at the band edges", "method": {"name": "r²SCAN with spin–orbit coupling", "program": "dft", "known_error": "In our tests on 11 semiconductors with no atom heavier than tellurium, r²SCAN's split-off energies were typically 5% under the measured ones (in Carrier and Wei, arXiv:cond-mat/0403409), while its gaps are usually too narrow, and its spin splittings have had only one test against measurement (Sakano et al., arXiv:1205.3005)."}, "notes": ["The bands, and so the gap, were made self-consistent with spin–orbit coupling, with no atom moved.", "The crystal has an inversion, which with time reversal keeps every level twofold, so no band's spins are split.", "Coordinates of k are in the reciprocal axes of the conventional cell.", "The remaining notes are on the crystal's structure and ground state.", "The gap in r²SCAN is typically 20 to 30% too narrow, by our tests."], "structure": {"cell": {"a": 6.832, "b": 6.849, "c": 9.959, "alpha": 71.66, "beta": 78.72, "gamma": 65.77}, "sites": [["Ba", "2i", 0.2135, 0.477, 0.1189], ["Ba", "2i", 0.2383, 0.9197, 0.3395], ["Ba", "2i", 0.2445, 0.2623, 0.5363], ["Ba", "2i", 0.2829, 0.0068, 0.9381], ["Hf", "2i", 0.279, 0.6589, 0.7424], ["N", "2i", 0.0369, 0.8267, 0.872], ["N", "2i", 0.1118, 0.6789, 0.5807], ["N", "2i", 0.4449, 0.3484, 0.8731], ["N", "2i", 0.4853, 0.8304, 0.6845]], "relaxed_in": "r²SCAN", "starting_structure": "a guess, made by putting other elements into a known structure and scaling its cell"}, "values": {"r²SCAN_gap_without_the_coupling_eV": 1.28, "r²SCAN_gap_with_the_coupling_eV": 1.28, "valence_top_at": "zone-boundary point k = (0.5, 0.5, 0)", "conduction_bottom_at": "zone-boundary point k = (0.5, 0.5, 0)", "valence_spin_splitting_meV": 0, "valence_spin_splitting_coefficient_α_eV_Å": 0, "conduction_spin_splitting_meV": 0, "conduction_spin_splitting_coefficient_α_eV_Å": 0}, "ground_state": {"method": "r²SCAN", "program": "dft", "energy_above_hull_meV_per_atom": 17, "magnetic_order": "none"}, "notes_on_the_results": {"notes": ["Without the coupling, neither edge is a threefold level that lies clear of the other bands, so no split-off energy is given."]}, "run_times": {"this_property": ["r²SCAN+SOC single point with band energies (18 atoms, 24 k-points, with a search for the band edges over many further k-points): 21 s on 16 vCPUs (AMD EPYC)."]}}